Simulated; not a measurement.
{"film": "amorphous Si₂N₂O", "guest": "Ta", "method": "Plane-wave PAW DFT in our DFT code, at Γ, in fixed periodic cells with one added atom of the guest. Many starts were proposed by a learned potential, and r²SCAN found every structure here, with a cutoff of 330 eV, coarse grids and a held total spin. Energies are single points at those structures, with a free spin and the program's search for lower electronic states, in r²SCAN, r²SCAN+rVV10 and PBEsol at 570 eV, and in HSE06 and DD-PBE0 at 510 eV. (The cutoffs are smooth, and the program's warnings quote their upper ends, 10% higher.) Another method may prefer another site, spin or path than r²SCAN's. DD-PBE0 is PBE0 with 1/ε∞ of exact exchange, here 0.3. A full shell with a wide gap was tested for a magnetic state only in r²SCAN. There is no spin–orbit coupling, and no thermal or zero-point term. A cell's highest filled and lowest empty Kohn–Sham levels are given where they lie at the guest, shifted for its images, which can put them outside the gap.", "cells": "The film is modelled by 6 periodic cells, with no surface, which were chosen from 32 for a low energy, a wide gap and few dangling bonds. First the learned potential PET-MAD-S 1.6 quenched 1 from the melt at a median rate of about 60 K/ps, with springs to keep hot anions from pairing; learned NEP potentials quenched 5 from the melt at a median rate of about 4 K/ps and a chosen density, with springs against gas molecules, and the learned PET-MAD-S 1.6 annealed those. r²SCAN, in an earlier build of our DFT code, then aged each by keeping whichever of over 100 local disturbances lowered it, and r²SCAN+rVV10 relaxed it to zero stress. This record uses 3 of them.", "check_against_measurements": "We found no measured energy of solution or charge level to check these against. Ten ions' bonds in silica, two silicate glasses and As₂Se₃ were a mean of 3.7% from those in X-ray absorption, and mostly too long, which missed our mark of 3%. The measured ions have compensating charges nearby, which these lack, and six are in a glass of another composition.", "known_errors": "Cells scatter by a median 0.14 eV, and in 10 trials another seed's first search moved the stablest energy by a mean of 0.15 eV (each about 6% of a typical one), and at worst by 0.65 eV. In cells four times as large, 9 energies at charge +1 moved by a mean of 0.02 eV (about 1%), 16 at +2 by 0.10 eV (2%), and 10 at higher charges by 0.25 eV (5%), and at worst by 0.53 eV. About a tenth of charged sites have a potential that is centred away from the guest, and can be further off. VASP's r²SCAN, at the same structures, differed from 21 energies of solution by a mean of 0.04 eV (1.5%). A search twice as hard found a site over 0.1 eV lower for 16 of 81 charges, and ended that much higher for 3. Real films have rarer and deeper sites, and other defects, than a few small cells do, and their density may differ.", "film_alone": {"atoms_in_a_cell": {"N": 44, "O": 22, "Si": 44}, "density_g_per_cm3": 2.84, "r²SCAN_permittivity_at_Γ_as_a_median_of_three_cells": {"static": 6.3, "optical": 3.3}, "gap_at_Γ_eV": {"r²SCAN": 3.74, "r²SCAN+rVV10": 3.68, "PBEsol": 3.19, "HSE06": 4.68, "DD-PBE0": 5.89}, "flaws_summed_over_these_cells": {"O with 3 bonds": 1, "Si with 5 bonds": 1, "N with 4 bonds": 1, "N with 2 bonds": 1}}, "definitions": "An energy of solution is that of moving one atom from its own crystal (bcc Ta, relaxed in each semilocal method on a dense mesh), or from the vacuum, to the lowest site found in a cell. Any electrons go to or from the middle of that method's gap. A real contact sets another Fermi level, and each eV higher adds the charge × 1 eV, so a negative energy needn't mean that the metal dissolves. A charge is the whole cell's, and needn't be the guest's oxidation state. Its images are corrected by Kumagai and Oba's scheme. Charges from 0 to +3 were tried. A learned potential relaxed over 100 starts in a cell, in its voids and its bonds, and at each charge r²SCAN relaxed the lowest few and some others. In cell 1 r²SCAN also started from low sites found there for In. The guest replaces no atom, so a slow reaction with the film could end lower. A charge has values only if r²SCAN leaves no loose electron, hole or spin in the film in at least half of the cells, though the film's own bonds may take up or give a pair of electrons. A level under 0 or over the gap lies in a band. Two of the film's atoms count as bonded up to 0.33 Å over their covalent radii's sum, unless both are Si, Ge, B or P and they share two or more N, O or C neighbours. A bond is listed as broken or made only if their distance also changes by over 0.5 Å, and a metal's contacts with metals, Si or Ge aren't listed.", "stablest_charge_at_mid-gap": {"r²SCAN": "+1", "r²SCAN+rVV10": "+1", "PBEsol": "+1", "HSE06": "+1", "DD-PBE0": "+1"}, "its_mean_energy_of_solution_eV": {"from_its_crystal": {"r²SCAN": 1.7, "r²SCAN+rVV10": 1.55, "PBEsol": 1.84}, "from_the_free_atom": {"r²SCAN": -6.22, "r²SCAN+rVV10": -6.76, "PBEsol": -7.09, "HSE06": -5.94, "DD-PBE0": -5.97}}, "references'_moments_μB": {"the_free_atom": 3.0}, "mean_charge_levels_over_the_valence_edge_eV": {"r²SCAN": {"+3/+2": 0.12, "+2/+1": 0.66, "+1/0": 2.07}, "r²SCAN+rVV10": {"+3/+2": 0.12, "+2/+1": 0.66, "+1/0": 2.07}, "PBEsol": {"+3/+2": 0.08, "+2/+1": 0.45, "+1/0": 1.79}, "HSE06": {"+3/+2": 0.8, "+2/+1": 1.28, "+1/0": 2.74}, "DD-PBE0": {"+3/+2": 1.45, "+2/+1": 1.91, "+1/0": 3.4}}, "methods_agree_on": {"the_stablest_charge": true, "the_sign_from_its_crystal": true, "the_sign_from_the_free_atom": true}, "by_charge": {"0": {"mean_from_its_crystal_eV": {"r²SCAN": 1.9, "r²SCAN+rVV10": 1.77, "PBEsol": 2.04}, "mean_from_the_free_atom_eV": {"r²SCAN": -6.02, "r²SCAN+rVV10": -6.53, "PBEsol": -6.89, "HSE06": -5.54, "DD-PBE0": -5.52}, "r²SCAN_lowest_sites": {"cell 1": {"from_its_crystal_eV": 2.83, "film's_bonds_changed": {"broken": {"Si–N": 3}}, "neighbours_Å": "N 1.99, N 2.05, N 2.14, O 2.36, Si 2.64, N 2.80", "guest's_Bader_charge_e": 2.06, "cell's_moment_μB": 1.0, "highest_filled_level": {"over_the_film's_valence_edge_eV": 1.01, "share_on_the_guest": 0.16}, "lowest_empty_level": {"over_the_film's_valence_edge_eV": 2.6, "share_on_the_guest": 0.04}, "atoms_within_3.6_Å_of_the_guest_xyz": "N 1.82 0.20 0.78; N -0.22 1.25 -1.61; N -1.53 -0.75 1.29; O -1.37 -0.94 -1.68; Si 1.45 1.93 0.64; Si 1.73 -1.19 -1.60; Si -1.86 0.72 -1.85; N -2.48 1.30 -0.24; Si -2.91 0.21 1.11; Si 0.27 2.90 -1.52; O 0.14 -0.70 3.32; Si -1.31 -1.34 2.91; Si -0.72 -1.76 -3.03; Si 3.18 -0.42 1.61"}, "cell 2": {"from_its_crystal_eV": 1.72, "film's_bonds_changed": {"broken": {"Si–N": 4}, "made": {"Si–O": 1, "Si–Si": 1}}, "neighbours_Å": "N 2.03, N 2.05, N 2.07, N 2.26, Si 2.53, N 2.95", "cell's_moment_μB": 1.0, "guest's_Hirshfeld_moment_μB": 0.65, "highest_filled_level": {"over_the_film's_valence_edge_eV": 2.44, "share_on_the_guest": 0.53}, "lowest_empty_level": {"over_the_film's_valence_edge_eV": 3.79, "share_on_the_guest": 0.39}, "atoms_within_3.6_Å_of_the_guest_xyz": "N -1.45 -0.02 -1.42; N 0.89 -1.73 0.64; N -1.59 0.32 1.28; N 1.14 0.01 -1.95; Si 0.04 2.52 -0.20; Si -0.26 -0.56 -2.56; N 2.76 1.04 -0.03; Si -2.68 -0.99 1.41; Si 2.67 0.54 -1.67; Si 0.58 -3.15 -0.27; N -1.78 2.72 -0.09; Si -2.44 1.86 1.20; Si 1.84 -1.87 2.02; N -1.07 -3.16 -0.90; Si -3.08 -0.46 -1.54; N -0.13 3.12 -1.78"}, "cell 3": {"from_its_crystal_eV": 1.14, "film's_bonds_changed": {"broken": {"Si–N": 4, "Si–O": 1}, "made": {"Si–N": 2, "Si–O": 1, "Si–Si": 1}}, "neighbours_Å": "N 1.97, N 1.98, N 2.00, Si 2.47, N 2.96", "cell's_moment_μB": 1.0, "guest's_Hirshfeld_moment_μB": 0.75, "highest_filled_level": {"over_the_film's_valence_edge_eV": 1.46, "share_on_the_guest": 0.63}, "lowest_empty_level": {"over_the_film's_valence_edge_eV": 2.86, "share_on_the_guest": 0.52}, "atoms_within_3.6_Å_of_the_guest_xyz": "N 1.01 -1.68 -0.22; N 0.76 1.61 0.87; N -1.58 0.75 -0.97; Si 0.36 -0.12 -2.44; N 2.94 0.26 -0.03; Si -2.70 1.32 0.11; Si 2.63 -1.46 0.35; Si -1.09 1.56 -2.38; Si 2.42 1.44 1.21; Si 0.50 -2.69 -1.49; N -0.44 -1.72 -2.57; Si -0.21 2.89 1.41; N -3.04 0.05 1.23; N -1.89 2.65 0.99; O -0.14 2.86 -2.03; N 2.00 0.16 -2.88; N -1.02 0.43 3.33"}}}, "+1": {"mean_from_its_crystal_eV": {"r²SCAN": 1.7, "r²SCAN+rVV10": 1.55, "PBEsol": 1.84}, "mean_from_the_free_atom_eV": {"r²SCAN": -6.22, "r²SCAN+rVV10": -6.76, "PBEsol": -7.09, "HSE06": -5.94, "DD-PBE0": -5.97}, "r²SCAN_lowest_sites": {"cell 1": {"from_its_crystal_eV": 2.82, "charge_correction_in_that_eV": 0.33, "film's_bonds_changed": {"broken": {"Si–N": 3}}, "neighbours_Å": "N 1.88, N 1.98, N 2.11, O 2.19, Si 2.63, N 2.91", "guest's_Bader_charge_e": 2.35, "cell's_moment_μB": 0, "lowest_empty_level": {"over_the_film's_valence_edge_eV": 2.0, "share_on_the_guest": 0.54}, "atoms_within_3.6_Å_of_the_guest_xyz": "N 0.27 1.74 -0.64; N 1.81 0.32 0.73; N -1.57 -0.64 1.25; O -1.24 -0.53 -1.73; Si 1.79 -0.97 -1.66; Si 1.72 2.07 0.32; N -2.49 1.49 -0.26; Si -2.89 0.42 1.11; O 0.17 -0.49 3.22; Si -2.59 0.72 -1.89; Si -1.30 -1.16 2.89; Si -0.66 -1.48 -3.08; N 1.01 -1.19 -3.21; Si 3.22 -0.23 1.58; Si 0.38 3.28 -1.44"}, "cell 2": {"from_its_crystal_eV": 0.89, "charge_correction_in_that_eV": 0.31, "film's_bonds_changed": {"broken": {"Si–N": 1, "Si–O": 2}, "made": {"Si–Si": 1}}, "neighbours_Å": "O 1.89, O 1.97, N 2.08, N 2.71", "cell's_moment_μB": 2.0, "guest's_Hirshfeld_moment_μB": 1.6, "highest_filled_level": {"over_the_film's_valence_edge_eV": 1.49, "share_on_the_guest": 0.67}, "atoms_within_3.6_Å_of_the_guest_xyz": "O -0.02 -0.94 1.64; O 0.10 0.31 -1.94; N 2.04 -0.37 -0.22; N -2.53 0.65 -0.75; Si 0.70 -0.79 -2.97; Si 2.79 0.33 -1.57; O 0.77 -2.23 -2.19; N -1.01 3.12 0.02; Si 3.12 -1.02 0.94; Si -0.32 -2.32 2.51; Si -3.38 -0.24 0.55; Si -2.50 2.35 -0.42; N -2.70 -0.78 2.03"}, "cell 3": {"from_its_crystal_eV": 1.4, "charge_correction_in_that_eV": 0.28, "film's_bonds_changed": {"broken": {"Si–N": 4, "Si–O": 2}, "made": {"Si–N": 2, "Si–O": 2, "Si–Si": 1}}, "neighbours_Å": "N 1.94, N 1.94, N 1.95, N 2.62, Si 2.70", "cell's_moment_μB": 0, "highest_filled_level": {"over_the_film's_valence_edge_eV": -0.61, "share_on_the_guest": 0.39}, "lowest_empty_level": {"over_the_film's_valence_edge_eV": 1.42, "share_on_the_guest": 0.58}, "atoms_within_3.6_Å_of_the_guest_xyz": "N -1.65 0.58 -0.82; N 0.78 -1.77 0.06; N 0.60 1.53 1.05; N 2.62 0.16 0.10; Si 0.30 -0.41 -2.65; Si -1.22 1.27 -2.34; Si 2.42 -1.59 0.58; Si 2.27 1.36 1.42; N -0.78 -1.88 -2.21; Si -2.78 1.20 0.27; Si 0.20 -2.81 -1.18; O -0.26 2.56 -2.00; Si -0.37 2.79 1.65; N 1.88 0.31 -2.83; N -3.11 -0.08 1.40; Si 2.91 0.89 -1.60; N -2.01 2.54 1.16"}}}, "+2": {"mean_from_its_crystal_eV": {"r²SCAN": 2.91, "r²SCAN+rVV10": 2.73, "PBEsol": 2.98}, "mean_from_the_free_atom_eV": {"r²SCAN": -5.01, "r²SCAN+rVV10": -5.58, "PBEsol": -5.95, "HSE06": -4.89, "DD-PBE0": -4.94}, "r²SCAN_lowest_sites": {"cell 1": {"from_its_crystal_eV": 3.94, "charge_correction_in_that_eV": 1.18, "film's_bonds_changed": {"broken": {"Si–O": 1}}, "neighbours_Å": "O 1.89, N 2.13, O 2.43, N 2.47, N 2.72", "guest's_Bader_charge_e": 2.01, "cell's_moment_μB": 1.0, "guest's_Hirshfeld_moment_μB": 0.83, "highest_filled_level": {"over_the_film's_valence_edge_eV": -0.1, "share_on_the_guest": 0.66}, "lowest_empty_level": {"over_the_film's_valence_edge_eV": 1.57, "share_on_the_guest": 0.66}, "atoms_within_3.6_Å_of_the_guest_xyz": "O 1.28 1.07 0.88; N -2.08 -0.14 0.41; O 0.19 -1.95 1.44; N -1.00 -2.07 -0.91; Si -1.92 1.62 0.40; N -1.54 0.03 -2.24; Si -2.41 -0.99 -1.15; O 1.66 -1.75 -1.79; Si 0.91 2.32 1.91; O 0.96 2.61 -1.49; Si -1.02 -2.92 0.73; O -0.45 1.90 2.69; Si 0.25 -2.40 -2.31; N -2.55 2.24 -1.09"}, "cell 2": {"from_its_crystal_eV": 1.42, "charge_correction_in_that_eV": 1.17, "film's_bonds_changed": {"broken": {"Si–N": 1, "Si–O": 2}, "made": {"Si–Si": 1}}, "neighbours_Å": "O 1.87, O 1.93, N 1.94, N 2.85", "cell's_moment_μB": 1.0, "guest's_Hirshfeld_moment_μB": 0.85, "highest_filled_level": {"over_the_film's_valence_edge_eV": -0.54, "share_on_the_guest": 0.7}, "lowest_empty_level": {"over_the_film's_valence_edge_eV": 1.26, "share_on_the_guest": 0.64}, "atoms_within_3.6_Å_of_the_guest_xyz": "O -0.23 -1.04 1.54; O -0.06 0.12 -1.93; N 1.86 -0.51 -0.23; N -2.71 0.45 -0.77; N -1.16 2.80 -0.01; Si 2.63 0.16 -1.64; Si 0.50 -0.99 -3.00; O 0.58 -2.41 -2.19; Si 2.98 -1.22 0.94; N 2.37 1.92 -1.52; Si -2.72 2.15 -0.46; Si -0.51 -2.46 2.44; O 2.62 -0.44 2.30; O 2.00 2.77 1.03"}, "cell 3": {"from_its_crystal_eV": 3.35, "charge_correction_in_that_eV": 1.08, "film's_bonds_changed": {"broken": {"Si–N": 4, "Si–O": 2}, "made": {"Si–N": 2, "Si–O": 2, "Si–Si": 1}}, "neighbours_Å": "N 1.91, N 1.93, N 1.94, N 2.57, Si 3.10", "guest's_Bader_charge_e": 2.23, "cell's_moment_μB": 1.0, "guest's_Hirshfeld_moment_μB": 0.7, "highest_filled_level": {"over_the_film's_valence_edge_eV": -1.73, "share_on_the_guest": 0.52}, "lowest_empty_level": {"over_the_film's_valence_edge_eV": 0.11, "share_on_the_guest": 0.49}, "atoms_within_3.6_Å_of_the_guest_xyz": "N 0.59 1.49 1.04; N -1.61 0.54 -0.92; N 0.78 -1.77 -0.10; N 2.56 0.12 0.05; Si 2.26 1.32 1.37; Si 2.41 -1.64 0.49; Si -2.79 1.13 0.16; Si -1.27 1.22 -2.46; Si 0.19 -0.53 -3.04; Si 0.20 -2.84 -1.31; N -0.75 -1.91 -2.39; Si -0.41 2.78 1.58; O -0.28 2.48 -2.16; N 1.73 0.23 -2.84; N -3.12 -0.14 1.29; N -2.04 2.48 1.07; Si 2.84 0.82 -1.66"}}}, "+3": {"mean_from_its_crystal_eV": {"r²SCAN": 4.65, "r²SCAN+rVV10": 4.45, "PBEsol": 4.5}, "mean_from_the_free_atom_eV": {"r²SCAN": -3.27, "r²SCAN+rVV10": -3.85, "PBEsol": -4.43, "HSE06": -3.35, "DD-PBE0": -3.45}, "r²SCAN_lowest_sites": {"cell 1": {"from_its_crystal_eV": 5.77, "charge_correction_in_that_eV": 2.36, "film's_bonds_changed": {"broken": {"Si–O": 1}, "made": {"Si–O": 1}}, "neighbours_Å": "O 1.98, O 2.21, O 2.24, N 2.34, N 2.43, O 2.44", "guest's_Bader_charge_e": 2.1, "cell's_moment_μB": 2.0, "guest's_Hirshfeld_moment_μB": 1.53, "highest_filled_level": {"over_the_film's_valence_edge_eV": 0.02, "share_on_the_guest": 0.64}, "lowest_empty_level": {"over_the_film's_valence_edge_eV": 1.12, "share_on_the_guest": 0.68}, "atoms_within_3.6_Å_of_the_guest_xyz": "O -1.02 0.34 1.66; O -1.07 1.89 -0.46; O 1.01 0.12 -1.99; N 1.07 1.87 0.92; N 2.38 -0.33 0.33; O -0.41 -2.33 -0.59; Si 2.55 0.35 -1.30; Si 2.27 0.81 1.67; Si -0.38 2.83 0.77; Si -1.33 1.42 2.82"}, "cell 2": {"from_its_crystal_eV": 3.36, "charge_correction_in_that_eV": 2.56, "film's_bonds_changed": {"broken": {"Si–N": 1, "Si–O": 2}, "made": {"Si–Si": 1}}, "neighbours_Å": "O 1.85, N 1.88, O 1.92, O 2.15, N 2.35", "cell's_moment_μB": 0, "lowest_empty_level": {"over_the_film's_valence_edge_eV": 0.28, "share_on_the_guest": 0.58}, "atoms_within_3.6_Å_of_the_guest_xyz": "O -0.39 0.18 1.80; N 1.78 0.62 0.02; O -0.35 1.20 -1.46; O 0.39 -1.03 -1.85; N 0.51 -2.27 0.31; Si 0.31 0.42 -2.77; Si 1.29 -2.32 -1.28; Si -0.72 -1.15 2.82; Si 2.48 1.50 -1.33; Si 2.92 0.12 1.30; N -1.76 -2.08 1.69; Si -1.08 -3.20 0.54; Si 1.63 -2.55 1.77; N -2.97 1.89 -0.54; N 1.98 0.79 -2.86; N -3.52 -0.64 0.18"}, "cell 3": {"from_its_crystal_eV": 4.84, "charge_correction_in_that_eV": 2.19, "film's_bonds_changed": {"broken": {"Si–N": 5, "Si–O": 2}, "made": {"Si–N": 2, "Si–O": 2, "Si–Si": 1}}, "neighbours_Å": "N 1.93, N 1.94, N 1.96, N 1.98, N 2.48", "guest's_Bader_charge_e": 2.64, "cell's_moment_μB": 0, "lowest_empty_level": {"over_the_film's_valence_edge_eV": -0.03, "share_on_the_guest": 0.5}, "atoms_within_3.6_Å_of_the_guest_xyz": "N 0.34 1.35 1.33; N 0.47 -1.86 0.34; N -1.79 0.42 -0.66; N 1.03 0.02 -1.69; N 2.43 0.02 0.49; Si -0.15 -0.57 -2.79; Si 2.13 -1.75 0.87; Si 2.57 0.70 -1.20; Si 2.01 1.23 1.72; Si -1.57 1.21 -2.19; Si -0.04 -2.88 -0.97; N -0.99 -1.97 -2.13; O -0.61 2.47 -1.75; Si -3.03 0.99 0.40; Si -0.68 2.66 1.80; N 2.08 2.38 -1.06; N -2.31 2.35 1.31"}}}}, "doubts": ["Some of these results are doubtful; see the notes after them."], "notes_on_the_results": {"doubts": ["At charge 0 in cell 3, the guest binds to or undoes a flaw of the cell's own (N with 2 bonds), which may hold some of the charge, and may be rarer in a real film.", "At charge +1 in cell 2, the guest binds to or undoes a flaw of the cell's own (Si with 5 bonds), which may hold some of the charge, and may be rarer in a real film.", "At charge +1 in cell 2, a site that was lower only by the film's own settling was passed over.", "At charge +1 in cell 3, the guest binds to or undoes a flaw of the cell's own (N with 2 bonds), which may hold some of the charge, and may be rarer in a real film.", "At charge +1, the cells' sites rank quite differently in PBEsol than in r²SCAN, so the mean there is probably too high, and its levels unsure.", "At charge +2 in cell 2, the guest binds to or undoes a flaw of the cell's own (Si with 5 bonds), which may hold some of the charge, and may be rarer in a real film.", "At charge +2 in cell 3, the guest binds to or undoes a flaw of the cell's own (N with 2 bonds), which may hold some of the charge, and may be rarer in a real film.", "At charge +2, the cells' sites rank quite differently in PBEsol than in r²SCAN, so the mean there is probably too high, and its levels unsure.", "At charge +3 in cell 2, the guest binds to or undoes a flaw of the cell's own (Si with 5 bonds), which may hold some of the charge, and may be rarer in a real film.", "At charge +3 in cell 3, the guest binds to or undoes a flaw of the cell's own (N with 2 bonds), which may hold some of the charge, and may be rarer in a real film."]}, "run_times": ["the guest's starting places, by geometry alone, 3 runs: 7 to 12 s each on 4 vCPUs (AMD EPYC 9755).", "relaxations with a learned potential, and not DFT, 24 runs (111 atoms): 4 to 29 s each on one shared H100.", "relaxations at each charge, in r²SCAN at the searches' cutoff, in our DFT code, 3 runs (111 atoms): 178 to 203 s each on one H100.", "relaxations at each charge, in r²SCAN at the searches' cutoff, in our DFT code, 8 runs (111 atoms): 394 to 841 s each on 4 vCPUs (AMD EPYC 9755).", "single points in r²SCAN, then r²SCAN+rVV10, then PBEsol, with the search for lower states, in our DFT code, 15 runs (110 to 111 atoms): 54 to 346 s each on 8 vCPUs (AMD EPYC, AMD EPYC 9755).", "single points in HSE06, then DD-PBE0, with the search for lower states, in our DFT code, 3 runs (110 atoms): 12 to 15 s each on one H200.", "relaxations of the film with the guest taken out, in r²SCAN at the searches' cutoff, in our DFT code, 5 runs (110 atoms): 70 to 556 s each on 4 vCPUs (AMD EPYC 9755).", "single points in r²SCAN, with the search for lower states, in our DFT code, 4 runs (110 atoms): 53 to 1,773 s each on 8 vCPUs (AMD EPYC 9755).", "single points in HSE06, then DD-PBE0, with the search for lower states, in our DFT code, 12 runs (111 atoms): 24 to 47 s each on one H100.", "the free atom in r²SCAN, in our DFT code (1 atoms): 185 s on 8 vCPUs (Intel Xeon).", "the free atom in r²SCAN+rVV10, in our DFT code (1 atoms): 312 s on 8 vCPUs (Intel Xeon).", "the free atom in PBEsol, in our DFT code (1 atoms): 91 s on 8 vCPUs (AMD EPYC).", "the free atom in HSE06, in our DFT code (1 atoms): 146 s on 8 vCPUs (AMD EPYC).", "the free atom in DD-PBE0, in our DFT code (1 atoms): 202 s on 8 vCPUs (AMD EPYC).", "the guest's own crystal, relaxed in r²SCAN, in our DFT code (1 atoms): 25 s on 8 vCPUs (Intel Xeon).", "the guest's own crystal, relaxed in r²SCAN+rVV10, in our DFT code (1 atoms): 25 s on 8 vCPUs (Intel Xeon).", "the guest's own crystal, relaxed in PBEsol, in our DFT code (1 atoms): 19 s on 8 vCPUs (AMD EPYC)."]}